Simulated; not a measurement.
{"formula": "ScHf7Zr2", "space_group": "Cmmm", "property": "relaxed structure and formation energy", "method": {"name": "r²SCAN", "program": "dft", "known_error": "On alloys and other crystals with few anions or none in our tests, it missed measured formation enthalpies by 0.05 eV per atom and volumes by 1.5% on average. Its competing phases and elements may have used any of our builds. Put on one zero, their energies agreed within 0.13 meV per atom in nine of ten, but about one magnetic run in fifty ended in another state."}, "notes": ["A learned potential took the relaxation's first steps, and DFT finished it. No distortion of lower symmetry was looked for, except any that an order of spins or orbitals brings, so the crystal may be unstable against one.", "The values with spin–orbit coupling rest on a further run, with no atom moved. All the others leave it out.", "The hull is built from a list of measured and predicted phases of these elements, in the same method. Most of those were relaxed by a learned potential and then loosely by DFT, which in a few left the potential's cell as it was.", "In our tests the cohesive energies of 22 transition metals missed by 0.4 eV per atom on average, and a compound carries its elements' errors in proportion.", "The states at the Fermi level are averaged over about 0.1 eV.", "A label such as Hf1 counts that element's sites, in the structure's order.", "The formation energy is relative to hcp Sc (ferromagnetic in r²SCAN, unlike the real metal; the moments lower that metal by about 40 meV per Sc atom), hcp Hf and ω-Zr (lower in r²SCAN than its usual form).", "Our list of phases has no other structure of this formula, so none was compared."], "values": {"formation_energy_eV_per_atom": 0.06, "energy_above_hull_meV_per_atom": 73, "cohesive_energy_eV_per_atom": 5.93, "band_gap_eV": 0.0, "states_at_fermi_level_per_eV_per_atom": 0.87, "unenhanced_sommerfeld_coefficient_mJ_per_K2_per_mol_of_atoms": 2.06, "density_g_per_cm3": 10.89, "volume_Å3_per_atom": 22.51, "magnetic_order": "none", "formation_energy_with_spin_orbit_eV_per_atom": 0.059, "band_gap_with_spin_orbit_eV": 0.0, "states_at_fermi_level_with_spin_orbit_per_eV_per_atom": 0.88, "dimensions_of_bonding": 3, "is_polar": false, "nearest_neighbours_Å": {"Hf–Hf": 2.79, "Zr–Zr": 2.86, "Hf–Zr": 2.96, "Sc–Hf": 3.03}, "neighbours": {"Sc": "12 Hf (2 at 3.03, 2 at 3.11 and 8 at 3.30 Å) [cuboctahedron]", "Hf1": "2 Zr at 2.96 Å, 2 Sc at 3.11 Å and 8 Hf at 3.28 Å [cuboctahedron]", "Hf2": "8 Hf (2 at 2.79, 2 at 3.23 and 4 at 3.27 Å), 1 Sc at 3.03 Å and 2 Zr at 3.11 Å", "Hf3": "8 Hf at 3.07 to 3.28 Å, 3 Zr (2 at 3.21 and 1 at 3.28 Å) and 2 Sc at 3.30 Å", "Zr": "2 Zr at 2.86 Å and 9 Hf at 2.96 to 3.28 Å"}, "lowest_mixture_of_other_formulas": [{"formula": "ScHf5", "space_group": "P-62m", "share_of_atoms": 0.54, "formation_energy_eV_per_atom": -0.006, "structure_is_from": "the Materials Project"}, {"formula": "HfZr2", "space_group": "P6/mmm", "share_of_atoms": 0.3, "formation_energy_eV_per_atom": -0.03, "structure_is_from": "OQMD"}, {"formula": "ScHf15", "space_group": "P-6m2", "share_of_atoms": 0.16, "formation_energy_eV_per_atom": -0.004, "structure_is_by_analogy": true}], "energy_above_that_mixture_meV_per_atom": 73}, "structure": {"cell": {"a": 4.897, "b": 14.803, "c": 6.212}, "sites": [["Sc", "2a", 0, 0, 0], ["Hf", "2d", 0, 0, 0.5], ["Hf", "4i", 0, 0.2047, 0], ["Hf", "8n", 0, 0.3954, 0.2531], ["Zr", "4j", 0, 0.1998, 0.5]], "relaxed_in": "r²SCAN", "before_relaxation": {"source": "a calculated one from the Alexandria database", "space_group": "Cmmm", "cell": {"a": 4.881, "b": 14.863, "c": 6.222}, "sites": [["Sc", "2a", 0, 0, 0], ["Hf", "2d", 0, 0, 0.5], ["Hf", "4i", 0, 0.2039, 0], ["Hf", "8n", 0, 0.3956, 0.2527], ["Zr", "4j", 0, 0.1999, 0.5]]}}, "notes_on_the_results": {"notes": ["No lower state came from starting with parallel or opposed spins."]}, "run_times": {"relaxation_and_ground_state": ["The learned potential PET-MAD, first guess at the structure, which DFT may not use (10 atoms): 12 s on 4 vCPUs (AMD EPYC).", "r²SCAN single point, 13 runs (10 atoms): from 24 s (144 k-points, light settings) to 56 s (420 k-points) on 4 vCPUs (Intel Xeon), summing to 9.6 min.", "r²SCAN single point (10 atoms, 144 k-points, spin-polarised, light settings): 24 s on 16 vCPUs (Intel Xeon).", "r²SCAN relaxation (10 atoms, 162 k-points, 6 steps): 25 s on 16 vCPUs (Intel Xeon).", "r²SCAN single point with band energies (10 atoms, 200 k-points, bands at 190 k-points): 39 s on 16 vCPUs (Intel Xeon).", "r²SCAN single point with density of states (10 atoms, 100 k-points, 800-point k-mesh for the density of states): 22 s on 16 vCPUs (Intel Xeon).", "r²SCAN+SOC single point with density of states (10 atoms, 100 k-points, 800-point k-mesh for the density of states): 81 s on 16 vCPUs (Intel Xeon).", "Together these used 90 vCPU-minutes."]}}